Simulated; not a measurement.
{"formula": "YHf3Ir2", "space_group": "Pmc2_1", "property": "orbital make-up of the electronic states", "method": {"name": "r²SCAN, with Löwdin's projections of the states", "program": "our DFT code", "known_error": "In our tests on 61 crystals, our DFT code and VASP agreed within 0.05 eV on a centre and 1 point on a share nine times in ten, but another choice of orbitals often changes a share by 10 to 60% of itself, and typically moves a centre by 0.1 eV, or by 0.3 for an early metal's d and 0.7 for a metal's p."}, "notes": ["Our DFT code projects the states on free atoms' orbitals, made orthogonal by Löwdin's method, and our own script averages over energy, so counts and shares are approximate.", "A shell's centre is the mean energy of the middle 80% of its filled states, over all its element's atoms, and its marks are the means around their 10% and 90% points. Its count includes its share of the bonds, so a formally empty shell has one too.", "Energies are from the Fermi level, and states are counted down to −12 eV, or −17 for Y 4d and Hf 5d. A shell may have gaps between its marks, so its centre is a mean and needn't be a level. Weight in a distant band can pull a mark far out, and the centre too.", "Densities of states are of both spins, and are converged to about 5%, except beside narrow peaks and in dips. Those at the Fermi level are averaged over about 0.1 eV, so beside a steep edge they take in its tail.", "The rest of the states lies in shells that aren't named, such as most elements' outer s, or in no orbital, as between the atoms. Most metals' empty p shells aren't projected on, so their neighbours' counts and shares take in part of that weight.", "The d shell of Y is wide enough to take in part of the neighbours' states, so its weight in the filled states and at the Fermi level can be too high.", "These states are calculated without spin–orbit coupling, which would split Hf 5d and Ir 5d."], "values": {"filled_shells": {"Y 4d": {"electrons_per_atom": 2.1, "centre_eV": -2.23, "lower_mark_eV": -4.5, "upper_mark_eV": -0.3}, "Hf 5d": {"electrons_per_atom": 2.9, "centre_eV": -2.42, "lower_mark_eV": -4.4, "upper_mark_eV": -0.4}, "Ir 5d": {"electrons_per_atom": 7.9, "centre_eV": -3.24, "lower_mark_eV": -4.1, "upper_mark_eV": -2.2}}, "states_at_the_fermi_level_per_eV_per_atom": 0.8, "mean_states_per_eV_per_atom_in_ranges_from_the_fermi_level": {"−1.5 to 0 eV": 0.67, "−0.3 to 0 eV": 0.76, "0 to 0.3 eV": 0.63, "0 to 1.5 eV": 0.75}, "shares_at_the_fermi_level_percent": {"Hf 5d": 52, "Y 4d": 16, "Ir 5d": 10, "the rest": 22}, "states_at_the_fermi_level_per_eV_per_atom_of_its_element": {"Y 4d": 0.77, "Hf 5d": 0.83, "Ir 5d": 0.23}}, "structure": {"cell": {"a": 4.527, "b": 8.2, "c": 6.753}, "sites": [["Y", "2a", 0, 0.0719, 0], ["Hf", "2a", 0, 0.3343, 0.3645], ["Hf", "2b", 0.5, 0.1796, 0.6558], ["Hf", "2b", 0.5, 0.4253, 0.0203], ["Ir", "2a", 0, 0.3469, 0.7562], ["Ir", "2b", 0.5, 0.17, 0.2661]], "relaxed_in": "r²SCAN", "starting_structure": "a calculated one from the Alexandria database"}, "ground_state": {"method": "r²SCAN", "program": "our DFT code", "energy_above_hull_meV_per_atom": 22, "magnetic_order": "none"}, "notes_on_the_results": {"notes": ["Within 1.5 eV of the Fermi level the density of states, per eV and atom and averaged over about 0.1 eV, is highest (1.12) at the upper end of that range. Within 1.5 eV of the Fermi level it is lowest (0.37) at the lower end of that range."]}, "run_times": {"this_property": ["Our DFT code, r²SCAN single point with density of states (12 atoms, 240 k-points, 1,200-point k-mesh for the density of states): 2.1 min on 16 vCPUs (AMD EPYC)."]}}